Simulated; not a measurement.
{"formula": "C13H12N4O2", "space_group": "P2_1/m", "property": "electric field gradients and quadrupole couplings", "method": {"name": "r²SCAN+rVV10", "program": "dft", "known_error": "In our tests on 74 crystals, 83 quadrupole couplings of various elements lay typically 10% from the measured ones, and within 25% four times in five, though small ones can be far off."}, "notes": ["The gradients are for atoms at rest. Vzz is the tensor's principal value of largest size. A coupling is the size of eQVzz/h, for the isotope's tabulated quadrupole moment Q (Stone, IAEA, INDC(NDS)-0833, 2021). A site's number counts its element's sites in the structure's order.", "Our tests had no ²H, and no ¹⁴N in a molecule. Where water or a CH₃, NH₃ or NH₄ group turns, a measured coupling is an average, and can be far smaller."], "caution": "The crystal's structure or ground state is in some doubt; see the notes after the results.", "structure": {"cell": {"a": 7.718, "b": 6.19, "c": 12.203, "beta": 94.91}, "sites": [["C", "2e", 0.0182, 0.25, 0.4872], ["C", "2e", 0.0575, 0.25, 0.6006], ["C", "2e", 0.2434, 0.25, 0.6456], ["C", "2e", 0.4287, 0.25, 0.2587], ["C", "2e", 0.4274, 0.25, 0.9171], ["C", "2e", 0.5893, 0.25, 0.1012], ["C", "2e", 0.5899, 0.25, 0.9853], ["C", "2e", 0.7462, 0.25, 0.1674], ["C", "2e", 0.7305, 0.25, 0.5118], ["C", "2e", 0.7501, 0.25, 0.9394], ["C", "2e", 0.7692, 0.25, 0.6256], ["C", "2e", 0.9025, 0.25, 0.119], ["C", "2e", 0.905, 0.25, 0.005], ["H", "2e", 0.0276, 0.25, 0.9683], ["H", "2e", 0.1225, 0.25, 0.4329], ["H", "2e", 0.1545, 0.25, 0.7979], ["H", "2e", 0.2916, 0.25, 0.2735], ["H", "2e", 0.3076, 0.25, 0.9586], ["H", "2e", 0.5963, 0.25, 0.4779], ["H", "2e", 0.6645, 0.25, 0.6796], ["H", "2e", 0.7488, 0.25, 0.2562], ["H", "2e", 0.7507, 0.25, 0.8508], ["H", "2e", 1.0237, 0.25, 0.171], ["H", "4f", 0.4909, 0.1048, 0.2948], ["O", "2e", 0.3632, 0.25, 0.5856], ["O", "2e", 0.4321, 0.25, 0.1421], ["N", "2e", 0.2642, 0.25, 0.757], ["N", "2e", 0.4245, 0.25, 0.8113], ["N", "2e", 0.8548, 0.25, 0.4423], ["N", "2e", 0.9328, 0.25, 0.6703]], "relaxed_in": "r²SCAN+rVV10", "starting_structure": "a measured one from the Crystallography Open Database"}, "values": {"sites": {"C1": {"Vzz_1e21_V_per_m2": 3.07, "asymmetry": 0.52}, "C2": {"Vzz_1e21_V_per_m2": 2.36, "asymmetry": 0.59}, "C3": {"Vzz_1e21_V_per_m2": 2.91, "asymmetry": 0.63}, "C4": {"Vzz_1e21_V_per_m2": 4.56, "asymmetry": 0.03}, "C5": {"Vzz_1e21_V_per_m2": 2.72, "asymmetry": 0.45}, "C6": {"Vzz_1e21_V_per_m2": -3.46, "asymmetry": 0.06}, "C7": {"Vzz_1e21_V_per_m2": 1.57, "asymmetry": 0.6}, "C8": {"Vzz_1e21_V_per_m2": 2.26, "asymmetry": 0.36}, "C9": {"Vzz_1e21_V_per_m2": 3.6, "asymmetry": 0.58}, "C10": {"Vzz_1e21_V_per_m2": 3.11, "asymmetry": 0.19}, "C11": {"Vzz_1e21_V_per_m2": 3.39, "asymmetry": 0.69}, "C12": {"Vzz_1e21_V_per_m2": 3.13, "asymmetry": 0.16}, "C13": {"Vzz_1e21_V_per_m2": 2.45, "asymmetry": 0.24}, "H1": {"Vzz_1e21_V_per_m2": 3.01, "asymmetry": 0.08, "isotope": "2H", "quadrupole_coupling_size_MHz": 0.208, "highest_NQR_line_MHz": 0.16}, "H2": {"Vzz_1e21_V_per_m2": 2.82, "asymmetry": 0.04, "isotope": "2H", "quadrupole_coupling_size_MHz": 0.195, "highest_NQR_line_MHz": 0.148}, "H3": {"Vzz_1e21_V_per_m2": 3.34, "asymmetry": 0.19, "isotope": "2H", "quadrupole_coupling_size_MHz": 0.231, "highest_NQR_line_MHz": 0.184}, "H4": {"Vzz_1e21_V_per_m2": 2.83, "asymmetry": 0.1, "isotope": "2H", "quadrupole_coupling_size_MHz": 0.195, "highest_NQR_line_MHz": 0.151}, "H5": {"Vzz_1e21_V_per_m2": 2.7, "asymmetry": 0.08, "isotope": "2H", "quadrupole_coupling_size_MHz": 0.186, "highest_NQR_line_MHz": 0.144}, "H6": {"Vzz_1e21_V_per_m2": 2.81, "asymmetry": 0.05, "isotope": "2H", "quadrupole_coupling_size_MHz": 0.194, "highest_NQR_line_MHz": 0.148}, "H7": {"Vzz_1e21_V_per_m2": 2.64, "asymmetry": 0.05, "isotope": "2H", "quadrupole_coupling_size_MHz": 0.183, "highest_NQR_line_MHz": 0.139}, "H8": {"Vzz_1e21_V_per_m2": 2.75, "asymmetry": 0.08, "isotope": "2H", "quadrupole_coupling_size_MHz": 0.19, "highest_NQR_line_MHz": 0.146}, "H9": {"Vzz_1e21_V_per_m2": 2.93, "asymmetry": 0.05, "isotope": "2H", "quadrupole_coupling_size_MHz": 0.202, "highest_NQR_line_MHz": 0.154}, "H10": {"Vzz_1e21_V_per_m2": 2.92, "asymmetry": 0.06, "isotope": "2H", "quadrupole_coupling_size_MHz": 0.202, "highest_NQR_line_MHz": 0.154}, "H11": {"Vzz_1e21_V_per_m2": 2.64, "asymmetry": 0.08, "isotope": "2H", "quadrupole_coupling_size_MHz": 0.183, "highest_NQR_line_MHz": 0.141}, "O1": {"Vzz_1e21_V_per_m2": -15.0, "asymmetry": 0.22, "isotope": "17O", "quadrupole_coupling_size_MHz": 9.3, "highest_NQR_line_MHz": 2.76}, "O2": {"Vzz_1e21_V_per_m2": 17.5, "asymmetry": 0.64, "isotope": "17O", "quadrupole_coupling_size_MHz": 10.8, "highest_NQR_line_MHz": 3.03}, "N1": {"Vzz_1e21_V_per_m2": -8.11, "asymmetry": 0.66, "Vzz_axis": "along b", "isotope": "14N", "quadrupole_coupling_size_MHz": 4.01, "highest_NQR_line_MHz": 3.67}, "N2": {"Vzz_1e21_V_per_m2": -10.3, "asymmetry": 0.51, "Vzz_axis": "at 41° to its shortest bond (to C)", "isotope": "14N", "quadrupole_coupling_size_MHz": 5.1, "highest_NQR_line_MHz": 4.47}, "N3": {"Vzz_1e21_V_per_m2": -10.4, "asymmetry": 0.47, "Vzz_axis": "at 58° to its shortest bond (to C)", "isotope": "14N", "quadrupole_coupling_size_MHz": 5.15, "highest_NQR_line_MHz": 4.48}, "N4": {"Vzz_1e21_V_per_m2": -10.2, "asymmetry": 0.46, "Vzz_axis": "at 57° to its shortest bond (to C)", "isotope": "14N", "quadrupole_coupling_size_MHz": 5.06, "highest_NQR_line_MHz": 4.38}}}, "ground_state": {"method": "r²SCAN+rVV10", "program": "dft", "energy_above_hull_meV_per_atom": 278, "magnetic_order": "none"}, "notes_on_the_results": {"notes": ["By Löwdin's projections, N2's p orbital along the axis of Vzz holds 1.56 electrons, and the two across it 1.10 each on average; N3's p orbital along the axis of Vzz holds 1.62 electrons, and the two across it 1.12 each on average; N4's p orbital along the axis of Vzz holds 1.62 electrons, and the two across it 1.13 each on average. These counts move charge from anions to cations, so they compare only between sites with like neighbours, and to about 0.03 electron. In our tests such counts followed large changes of a gradient, but not always those of about 10%.", "The remaining notes are on the crystal's structure and ground state.", "In our tests on crystals of molecules, so narrow a gap in r²SCAN+rVV10 was typically 25 to 40% narrower than HSE06's, which may itself be too narrow."]}, "run_times": {"this_property": ["r²SCAN+rVV10 single point with electric field gradients (62 atoms, 72 k-points): 21 s on 16 vCPUs (Intel Xeon).", "r²SCAN+rVV10 single point (62 atoms, 72 k-points): 42 s on 16 vCPUs (Intel Xeon).", "Together these used 17 vCPU-minutes."]}}